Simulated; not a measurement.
{"series": "The hop of an interstitial W in crystals with a gap, at the charge +3", "what_changes": "the host", "about": "These values are gathered from the members' own records, and the series may have further members that aren't given here. A pair of members is compared in the methods that have both. The methods disagree on it if two put it in opposite orders, each by more than any stated margin, and it's otherwise too close to tell if one is within that margin. Signs are counted likewise. A percentage is null where the mean size is within the margin. Agreement between methods doesn't show that they're right.", "quantities": [{"quantity": "the migration volume, in Å³", "methods_and_checks": ["Plane-wave PAW DFT, from supercells' stresses, with each method on its own lattice. This kind missed its check against measurements. The main methods missed five measured migration volumes, all small, by 93% of their mean size on average. Only one was in a host with a gap, germanium, where r²SCAN has the right sign but over twice the size. No saddle's anisotropy was checked. A migration volume can depend on the supercell's size, mostly in oxides and Ge. In r²SCAN a larger supercell changed 13 of 77 migration volumes by over 10% and 0.5 Å³, with a median of 19% among those. Ten of them were among the 32 in oxides, and two among the five in Ge."], "members": [{"member": "rutile GeO2", "note": "In its lowest form the added W has taken a site of Ge, and the lattice nearby has made room for the Ge that it ousted."}, {"member": "wurtzite GaN", "note": "In its lowest form the added W has taken a site of Ga, and the atom between the sites is the Ga that it ousted.", "r²SCAN": 1.8, "HSE06": 1.6, "DD-r²SCAN": 1.4}, {"member": "zinc-blende ZnSe", "r²SCAN": 12.7, "HSE06": 14.0, "PBEsol": 11.6}]}]}